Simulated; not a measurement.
{"formula": "Li2NpF8", "space_group": "I4/mmm", "property": "relaxed structure and formation energy", "method": {"name": "r²SCAN", "program": "dft", "known_error": "On compounds of Pa to Cm in our tests, with or without rVV10, it missed over 50 measured formation enthalpies by 0.07 to 0.08 eV per atom and 147 volumes by 2.2% on average."}, "notes": ["The values with spin–orbit coupling rest on a further run, with no atom moved and the spins started along c. All the others leave it out. With Pa to Cm we haven't tested the coupling's effect on the formation energy against measurement, and it can differ much between functionals and between programs.", "The hull is built from a list of measured and predicted phases of these elements, in the same method. Most of those were relaxed by a learned potential and then loosely by DFT, which in a few left the potential's cell as it was.", "In our tests the cohesive energies of Th to Cm missed by up to 1 eV per atom.", "The formation energy is relative to bcc Li, α-Np and F₂ molecules.", "Our list of phases has no other structure of this formula, so none was compared.", "A partly filled 5f shell has several states in r²SCAN, and a calculation can end in one that is up to 0.1 eV per atom above the lowest, with another gap and another ranking of the magnetic orders.", "The moments on neptunium are the spins alone, without the orbital moment, which opposes the spin and is usually as large or larger. The real moments on neptunium, and their order, may be quite different, or they may vanish.", "Neptunium has no stable isotope, so this crystal is radioactive.", "With spin–orbit coupling a gap in r²SCAN is usually too narrow, so it needn't be nearer the real one than the gap without.", "r²SCAN can choose the wrong magnetic order, or give one to a crystal that really has none."], "caution": "Some of these results are doubtful; see the notes after them.", "structure": {"cell": {"a": 5.167, "c": 10.025}, "sites": [["Li", "4d", 0, 0.5, 0.25], ["Np", "2a", 0, 0, 0], ["F", "16m", 0.2338, 0.2338, 0.1233]], "relaxed_in": "r²SCAN", "before_relaxation": {"source": "a guess, made by putting other elements into a structure that a learned potential had relaxed, and scaling its cell", "space_group": "I4/mmm", "cell": {"a": 5.627, "c": 9.683}, "sites": [["Li", "4d", 0, 0.5, 0.25], ["Np", "2a", 0, 0, 0], ["F", "16m", 0.193, 0.193, 0.1127]]}}, "values": {"formation_energy_eV_per_atom": -3.112, "energy_above_hull_meV_per_atom": 144, "cohesive_energy_eV_per_atom": 4.43, "band_gap_eV": 0.78, "gap_is_direct": true, "least_direct_gap_eV": 0.78, "density_g_per_cm3": 5.0, "volume_Å3_per_atom": 12.16, "magnetic_order": "ferromagnetic", "kind_of_order_is_decided_in_this_method": false, "net_moment_μB_per_formula_unit": 1.0, "formation_energy_with_spin_orbit_eV_per_atom": -3.138, "band_gap_with_spin_orbit_eV": 0.58, "dimensions_of_bonding": 3, "is_polar": false, "nearest_neighbours_Å": {"Np–F": 2.11, "Li–F": 2.23}, "neighbours": {"Li": "8 F at 2.23 Å [LiF₈ cube]", "Np": "8 F at 2.11 Å [NpF₈ cube]", "F": "1 Np at 2.11 Å and 2 Li at 2.23 Å"}, "shortest_distances_of_other_pairs_Å": {"Li–Np": 3.6, "Li–Li": 3.65}, "lowest_mixture_of_other_formulas": [{"formula": "NpF6", "space_group": "Pnma", "share_of_atoms": 0.636, "formation_energy_eV_per_atom": -3.303, "structure_is_from": "the Materials Project"}, {"formula": "LiF", "space_group": "Fm-3m", "share_of_atoms": 0.364, "formation_energy_eV_per_atom": -3.171, "structure_is_from": "the Materials Project"}], "energy_above_that_mixture_meV_per_atom": 144}, "notes_on_the_results": {"notes": ["DFT reaches this structure both by itself and after a learned potential has taken the relaxation's first steps. No distortion of lower symmetry was looked for, except any that an order of spins or orbitals brings, so the crystal may be unstable against one.", "Another state ties with parallel spins, which are shown by convention.", "The lowest orders that were compared lie within 1 meV per magnetic atom of each other, so in this method the crystal would order only below about 10 K, if at all, unless other pairs of spins couple more strongly.", "Through its 8 F, Li shares edges with 4 Li and 4 Np. Through its 8 F, Np shares edges with 8 Li.", "The magnetic order is undecided, since the lowest states are too close to rank with confidence.", "The band gap is direct, at the zone-boundary point k = (0.5, 0.5, 0). Both edges of the gap belong to the majority spin. The conduction bands are as low at the zone-boundary point k = (0.5, 0, 0.5), to within 0.01 eV. r²SCAN puts the filled 5f levels of neptunium too high and the empty ones too low, so the real gap may be much wider than r²SCAN's, as it was by 1.5 to 2 eV in our tests of three dioxides. Here k is in the reciprocal axes of the conventional cell.", "Spin–orbit coupling changes the gap by at most a third, and on average narrows the direct gaps by under a third of the least one, so the bands are taken not to be inverted by it.", "A run with spin–orbit coupling can settle in several states, so it was started both afresh and from the saved density of a run without the coupling. The start from the density gives the values with the coupling, since it ended 162 meV per Np atom below the fresh start, which had no gap, or one under 0.05 eV. These starts can't rule out a still lower state. Each run that read the density was on the DFT code, and its time includes a repeat of the run that saved it."]}, "run_times": {"relaxation_and_ground_state": ["The learned potential PET-OMat, first guess at the structure, which DFT may not use (11 atoms): 13 s on 4 vCPUs (AMD EPYC).", "r²SCAN single point, 13 runs: from 9 s (11 atoms, 5×5×5 k-mesh, light settings) to 1.7 min (22 atoms, 64 k-points, spin-polarised, light settings) on 4 vCPUs, summing to 6.8 min.", "r²SCAN single point, 11 runs (spin-polarised): from 7 s (11 atoms, 75 k-points) to 37 s (22 atoms, 64 k-points, light settings) on 16 vCPUs, summing to 3.6 min.", "r²SCAN relaxation, 3 runs (spin-polarised): from 26 s (11 atoms, 128 k-points, 5 steps) to 4.5 min (22 atoms, 75 k-points, 13 steps) on 16 vCPUs (Intel Xeon), summing to 5.3 min.", "r²SCAN relaxation, 2 runs (11 atoms, 75 k-points, spin-polarised): 29 s (2 steps) and 82 s (7 steps) on 4 vCPUs (Intel Xeon).", "r²SCAN single point with band energies (11 atoms, 288 k-points, bands at 100 k-points, spin-polarised): 23 s on 16 vCPUs (Intel Xeon).", "r²SCAN single point with band energies, 2 runs (11 atoms, spin-polarised): 18 s (5×5×5 k-mesh, bands at 12 k-points) and 25 s (288 k-points, bands at 31 k-points) on 4 vCPUs (AMD EPYC).", "r²SCAN+SOC single point with band energies (11 atoms, 5×5×5 k-mesh, bands at 12 k-points): 24 s on 16 vCPUs (Intel Xeon).", "r²SCAN+SOC single point with band energies, 2 runs (11 atoms, 5×5×5 k-mesh): 68 s (bands at 12 k-points) and 2.2 min (with a search for the band edges over many further k-points) on 4 vCPUs (Intel Xeon).", "Together these used 3.5 vCPU-hours."]}}